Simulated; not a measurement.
{"material": "amorphous Si₆₅Ge₃₅ oxide", "family": "silicate glasses and oxynitrides", "design": {"base": "Si", "second": "Ge", "second_percent": 35, "third": null, "third_percent": 0, "fourth": null, "fourth_percent": 0, "nitrogen": 0}, "nominal_atomic_percent": {"Ge": 11.67, "O": 66.67, "Si": 21.67}, "method": "One cell of this glass, which learned potentials quenched from the melt and DFT then relaxed. One cell's values scatter about the glass's. Springs kept the hot anions from pairing. So fast a quench leaves more disorder than a real glass has, and the composition may really crystallise or unmix. VASP then calculated the cells in r²SCAN+rVV10 at one k-point, without spin. A learned potential proposes how the ions follow a strain or a field, and directions in which it slides are pinned. That can leave one cell's modulus a fifth too high. The moduli are Voigt's averages, an upper bound. Neighbours are counted within 1.32 times the cation's usual distance to its three nearest anions, and their means are over the cations. The mean bond length averages each kind of bond's median. The formation energy is from the elements' crystals and molecules, with no correction. The electrons' responses are plain r²SCAN's. The spectrum is of independent electrons on a finer mesh, with the empty bands raised by HSE06's shift. Tauc's line is fitted where α is 30,000 to 200,000 per cm, and no gap is given where it ends well below the cells' lowest transitions. The index is at 633 nm, from ε∞ in a finite field, with that spectrum's dispersion.", "check_against_measurements": {"summary": "Against measurements on dense films and bulk glasses of oxides and oxynitrides, this method's mean error, and its root-mean-square error in a change, were: density 1% low and 5% (45 cases); Young's modulus 18% low and 21% (29 cases); index 1% high and 3% (34 cases); dielectric constant κ 3% low and 37% (76 cases); Tauc gap 13% low and 23% (31 cases, and 1 with no value). Over amorphous materials of all sorts, they were 1% high and 2% for 50 bond lengths, and 1% high and 13% for 53 coordination numbers. No formation energy or thermal conductivity was compared.", "properties": {"density": {"bar": "met", "least_change_taken_as_resolved": "12%"}, "Young's modulus": {"bar": "missed, with an error in a change of 21% (23% among films), against a bar of 11% and 64% for predicting no change", "least_change_taken_as_resolved": "26%"}, "refractive index": {"bar": "missed, with an error in a change of 4.1% among films, against a bar of 3.5% and 19% for predicting no change", "least_change_taken_as_resolved": "7%"}, "dielectric constant κ": {"bar": "missed, with an error in a change of 37% (45% among films), against a bar of 15% and 90% for predicting no change", "least_change_taken_as_resolved": "57%"}, "Tauc gap": {"bar": "missed, with an error in a change of 23%, against a bar of 9% and 39% for predicting no change", "least_change_taken_as_resolved": "26%"}, "mean bond length": {"bar": "missed, with an error in a change of 2.7% among films, against a bar of 2% and 22% for predicting no change", "least_change_taken_as_resolved": "4%"}, "mean coordination number": {"bar": "missed, with an error in a change of 13% (15% among films), against a bar of 10% and 69% for predicting no change", "least_change_taken_as_resolved": "17%"}}}, "atoms_in_the_cell": {"Ge": 12, "O": 68, "Si": 22}, "density_g_per_cm3": 2.757, "youngs_modulus_gpa": 58.703, "mean_coordination": 4.0, "mean_bond_length_angstrom": 1.669, "formation_energy_ev_per_atom": -2.501, "static_dielectric_constant": 4.425, "refractive_index": 1.519, "bulk_modulus_gpa": 35.918, "shear_modulus_gpa": 23.909, "electronic_dielectric_constant": 2.279, "hse06_gap_between_levels_at_gamma_ev": 5.948, "failures": [], "structure_from_the_learned_potential": {"cubic_cell_side_angstrom": 11.64, "positions_angstrom": {"Ge": [[4.4, 7.957, 6.243], [7.578, 11.267, 10.777], [0.207, 4.109, 8.133], [2.877, 5.084, 6.889], [8.539, 5.345, 2.345], [10.978, 9.173, 11.539], [10.454, 11.523, 1.607], [2.052, 9.199, 10.648], [7.14, 1.407, 2.001], [10.278, 6.208, 6.809], [8.466, 9.403, 1.45], [7.234, 7.639, 6.632]], "O": [[10.913, 7.052, 8.181], [7.065, 9.046, 2.431], [4.179, 1.884, 4.399], [0.68, 2.659, 7.292], [3.729, 11.052, 3.733], [10.804, 8.925, 9.826], [9.891, 8.415, 1.062], [5.93, 11.028, 10.235], [7.889, 6.613, 1.355], [4.508, 8.678, 2.885], [0.022, 10.788, 2.604], [9.637, 6.049, 3.453], [0.885, 3.988, 0.958], [11.05, 0.883, 8.749], [6.598, 7.216, 8.218], [0.595, 9.211, 7.474], [3.2, 4.22, 5.426], [3.443, 4.058, 8.17], [11.091, 3.233, 3.118], [9.301, 4.056, 1.411], [11.322, 8.067, 3.32], [0.878, 0.094, 6.712], [4.717, 5.807, 9.653], [1.542, 1.879, 11.214], [7.134, 4.672, 3.145], [8.564, 2.002, 2.887], [7.035, 6.402, 10.634], [10.137, 10.652, 7.184], [0.024, 9.94, 5.04], [0.335, 3.904, 9.889], [6.231, 2.476, 7.392], [2.774, 4.249, 10.78], [11.28, 6.443, 5.407], [5.61, 11.326, 5.432], [5.043, 3.2, 9.915], [0.619, 5.56, 3.096], [3.668, 0.363, 11.014], [5.659, 5.216, 1.005], [0.994, 8.713, 0.345], [6.904, 4.62, 8.741], [8.733, 1.173, 7.363], [10.624, 10.88, 0.007], [7.688, 0.798, 0.448], [2.101, 3.289, 3.25], [7.878, 9.686, 11.473], [5.148, 10.388, 1.006], [1.928, 9.279, 3.15], [6.111, 0.5, 3.068], [8.978, 10.861, 2.311], [1.224, 5.335, 7.387], [3.556, 6.678, 7.039], [8.769, 11.299, 9.489], [7.372, 9.383, 6.422], [1.604, 8.006, 9.44], [4.549, 4.191, 3.189], [6.122, 2.754, 1.574], [10.542, 1.576, 1.263], [8.689, 6.764, 6.323], [4.884, 9.381, 7.184], [6.501, 11.458, 7.767], [3.776, 9.368, 10.691], [5.878, 7.249, 5.57], [5.585, 7.799, 0.675], [3.293, 8.71, 5.159], [1.44, 10.84, 10.397], [2.122, 1.104, 8.834], [10.27, 4.583, 7.495], [7.254, 1.872, 9.433]], "Si": [[6.509, 6.498, 0.502], [1.358, 3.499, 11.118], [9.679, 0.162, 8.245], [2.197, 0.641, 10.392], [9.857, 2.723, 2.185], [5.849, 4.19, 2.251], [7.206, 1.246, 7.877], [6.296, 6.037, 9.263], [3.392, 9.469, 3.738], [4.913, 0.433, 4.164], [11.144, 6.531, 3.792], [6.077, 10.374, 6.664], [3.501, 3.351, 4.093], [11.623, 10.384, 6.567], [0.791, 1.176, 7.908], [0.8, 4.014, 2.597], [5.585, 9.004, 1.745], [0.16, 8.276, 8.711], [3.938, 4.372, 9.678], [0.387, 9.509, 3.529], [4.636, 10.701, 11.134], [6.315, 3.127, 8.925]]}}, "structure_relaxed_by_dft": {"cubic_cell_side_angstrom": 11.579, "positions_angstrom": {"Ge": [[4.342, 7.942, 6.236], [7.558, 11.195, 10.716], [0.183, 4.053, 8.078], [2.849, 5.062, 6.871], [8.476, 5.333, 2.341], [10.934, 9.133, 11.45], [10.402, 11.49, 1.564], [2.06, 9.12, 10.563], [7.099, 1.374, 2.006], [10.201, 6.147, 6.76], [8.437, 9.326, 1.455], [7.17, 7.596, 6.549]], "O": [[10.805, 6.958, 8.171], [7.049, 8.986, 2.461], [4.159, 1.906, 4.365], [0.714, 2.63, 7.213], [3.665, 11.019, 3.709], [10.77, 8.896, 9.733], [9.862, 8.35, 1.034], [5.902, 10.977, 10.185], [7.848, 6.615, 1.354], [4.513, 8.642, 2.955], [0.063, 10.755, 2.522], [9.568, 6.017, 3.465], [0.824, 3.97, 0.952], [11.05, 0.885, 8.713], [6.515, 7.184, 8.128], [0.599, 9.054, 7.36], [3.18, 4.231, 5.392], [3.437, 4.019, 8.128], [10.997, 3.242, 3.133], [9.228, 4.051, 1.39], [11.22, 8.056, 3.294], [0.978, 0.034, 6.725], [4.683, 5.773, 9.627], [1.499, 1.838, 11.196], [7.069, 4.657, 3.133], [8.512, 1.99, 2.891], [7.006, 6.46, 10.558], [10.14, 10.594, 7.145], [0.052, 9.952, 4.968], [0.29, 3.838, 9.831], [6.228, 2.474, 7.36], [2.731, 4.199, 10.728], [11.235, 6.431, 5.386], [5.525, 11.286, 5.44], [5.023, 3.165, 9.882], [0.609, 5.561, 3.066], [3.641, 0.347, 11.021], [5.666, 5.161, 0.938], [1.007, 8.674, 0.339], [6.884, 4.612, 8.728], [8.746, 1.185, 7.325], [10.555, 10.841, 11.541], [7.665, 0.79, 0.45], [2.058, 3.273, 3.239], [7.82, 9.609, 11.423], [5.132, 10.335, 1.037], [1.921, 9.195, 3.088], [6.092, 0.458, 3.085], [8.947, 10.805, 2.295], [1.199, 5.31, 7.384], [3.508, 6.662, 7.041], [8.751, 11.231, 9.434], [7.323, 9.341, 6.341], [1.606, 7.904, 9.374], [4.481, 4.206, 3.124], [6.059, 2.707, 1.586], [10.483, 1.607, 1.235], [8.619, 6.705, 6.25], [4.86, 9.342, 7.196], [6.52, 11.4, 7.738], [3.783, 9.298, 10.637], [5.794, 7.226, 5.498], [5.522, 7.753, 0.717], [3.217, 8.725, 5.186], [1.449, 10.76, 10.269], [2.173, 1.155, 8.817], [10.187, 4.502, 7.411], [7.264, 1.872, 9.401]], "Si": [[6.476, 6.486, 0.486], [1.312, 3.456, 11.068], [9.681, 0.159, 8.208], [2.19, 0.63, 10.359], [9.784, 2.728, 2.179], [5.802, 4.166, 2.218], [7.218, 1.253, 7.837], [6.253, 6.033, 9.212], [3.351, 9.431, 3.74], [4.862, 0.441, 4.151], [11.075, 6.522, 3.773], [6.04, 10.333, 6.644], [3.466, 3.361, 4.058], [0.037, 10.302, 6.518], [0.855, 1.163, 7.87], [0.768, 4.008, 2.589], [5.564, 8.955, 1.789], [0.162, 8.175, 8.638], [3.911, 4.332, 9.646], [0.388, 9.48, 3.467], [4.624, 10.635, 11.101], [6.303, 3.115, 8.9]]}}, "run_times": ["melt and quench on the learned potential PET-MAD-S 1.6, 6 runs (99 to 102 atoms): 3,824 to 5,424 s each on 4 vCPUs (Intel Xeon).", "r²SCAN+rVV10 relaxation in VASP, 6 runs (99 to 102 atoms): 489 to 1,653 s each on 16 vCPUs (AMD EPYC, Intel Xeon).", "r²SCAN response to a field in VASP, 4 runs (99 to 102 atoms): 1,089 to 2,707 s each on 16 vCPUs (AMD EPYC, Intel Xeon).", "r²SCAN+rVV10 force constants in VASP, 4 runs (99 to 102 atoms): 758 to 1,181 s each on 16 vCPUs (AMD EPYC, Intel Xeon).", "r²SCAN+rVV10 elastic constants in VASP, 6 runs (99 to 102 atoms): 1,521 to 2,705 s each on 16 vCPUs (AMD EPYC, Intel Xeon).", "HSE06 levels in VASP, 4 runs (99 to 102 atoms): 212 to 303 s each on 16 vCPUs (AMD EPYC, Intel Xeon).", "r²SCAN optical spectrum in VASP, 4 runs (99 to 102 atoms): 696 to 1,074 s each on 16 vCPUs (AMD EPYC, Intel Xeon).", "r²SCAN response to a field in VASP (again, by damped steps, as the Born charges had missed their sum rule), 2 runs (99 to 102 atoms): 1,518 to 3,110 s each on 16 vCPUs (AMD EPYC, Intel Xeon)."]}